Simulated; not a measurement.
{"material": "amorphous Ti₀.₉Zn₀.₁O₁.₃₈N₀.₃₅ on GaN", "family": "amorphous insulators on GaN and silicon carbide", "design": {"channel": "GaN", "host": "Ti", "guest": "Zn", "share": 0.1, "nitrogen": 0.2}, "what": "one periodic stack of amorphous Ti₀.₉Zn₀.₁O₁.₃₈N₀.₃₅ and GaN(0001), with two interfaces", "formula": "Ga120Ti38Zn4H18N136O65", "method": "Quenched from the melt with the learned potential PET-MAD, and partly relaxed in r²SCAN with the channel's inner planes held. The barriers use this stack's line-up, HSE06 edges for the channel, and dielectric-dependent PBE0 edges for the vibrating glass. The channel is two mirrored halves, whose backs are capped with hydrogen and face each other across a gap.", "check_against_measurements": {"summary": "Barriers for holes were compared with 18 photoemission values from three groups, mostly of simple oxides on GaN. A change of insulator within one group's values was 0.63 eV off, against 1.03 eV for predicting no change, but among the metal oxides alone it was hardly better than predicting no change. Barriers for electrons failed the same check (1.6 eV off, no better than no change), and oxynitrides, the interface's own dipole and the other properties are unchecked.", "properties": {"barrier for holes": {"bar": "missed, with an error in a change of 0.63 eV, where 0.5 was allowed and predicting no change gives 1.03", "least_change_taken_as_resolved": "0.65 eV"}}, "failed": {"barrier for electrons": "an error in a change of 1.63 eV, against a bar of 0.50 and 1.60 for predicting no change"}}, "known_limit": "Against 12 measured cases on GaN and SiC, ten of this method's conduction edges were within about 0.8 eV, as often high as low. MgO's was about 3 eV too low, and that of an oxide of Al and Ti 1.5 eV too high. So a change in the barrier for electrons between insulators was no better than predicting none.", "caveats": ["By our own rule, a cell is partly crystallised if its cations' strongest Bragg peak is over half a perfect crystal's. Glassy ones have 0.15 to 0.4 of it, and some lie between.", "The hybrid's gaps of these glasses can miss those of real films by about 2 eV either way. Silica's is 9.9 eV against a measured 8.9 (Afanas'ev and Stesmans, 2000), and MgO's barriers on GaN are 2.3 eV for holes and 0.1 for electrons, against a measured 1.2 and 2.8 (Supardan and colleagues, 2019)."], "against_photoemission": "This very pair wasn't compared. In the check's TiO₂ on GaN, the insulator's conduction edge over the channel's valence edge is 0.53 eV above one group's measured value, and the barrier for holes is 0.34 eV above one group's measured value. Nitrogen moves the valence edge, and this design may miss by another amount.", "quench_ps": 14.1, "partly_crystallised": false, "strongest_bragg_peak_of_the_cations": 0.298, "barriers_ev": {"electrons": 0.295, "holes": -0.034}, "r2scan_gap_at_one_k_point_ev": 2.261, "largest_force_left_ev_angstrom": 0.132, "structure_from_learned_potential": {"lattice_angstrom": [[9.567, 5.524, 0.0], [-9.567, 5.524, 0.0], [0.0, 0.0, 45.782]], "sites_fractional": [["Ga", 0.0031, 0.5023, 0.6107], ["Ga", 0.1627, 0.8333, 0.6103], ["Ga", 0.9959, 0.9985, 0.6124], ["Ga", 0.1672, 0.3324, 0.6125], ["Ga", 0.3307, 0.6635, 0.6132], ["Ga", 0.3292, 0.1644, 0.6135], ["Ga", 0.4988, 0.4965, 0.6127], ["Ga", 0.6656, 0.8298, 0.6137], ["Ga", 0.4952, 0.0006, 0.6137], ["Ga", 0.6652, 0.3311, 0.612], ["Ga", 0.8299, 0.6634, 0.6108], ["Ga", 0.83, 0.164, 0.6148], ["N", 0.1695, 0.6696, 0.5979], ["N", 0.3302, 0.0005, 0.5982], ["N", 0.1643, 0.1644, 0.5985], ["N", 0.3335, 0.4995, 0.5987], ["N", 0.4985, 0.8329, 0.6009], ["N", 0.4954, 0.3293, 0.5989], ["N", 0.663, 0.6633, 0.5983], ["N", 0.8288, 0.9979, 0.5994], ["N", 0.6643, 0.1627, 0.5993], ["N", 0.8336, 0.4987, 0.5976], ["N", 0.9954, 0.8318, 0.5979], ["N", 0.9983, 0.3308, 0.5997], ["Ga", 0.1675, 0.6672, 0.5555], ["Ga", 0.3335, 0.0009, 0.5559], ["Ga", 0.1669, 0.1663, 0.5562], ["Ga", 0.3336, 0.4999, 0.5561], ["Ga", 0.5, 0.8335, 0.557], ["Ga", 0.4991, 0.3327, 0.5562], ["Ga", 0.6659, 0.6662, 0.5559], ["Ga", 0.8326, 0.9998, 0.5566], ["Ga", 0.6666, 0.1659, 0.5566], ["Ga", 0.8333, 0.4999, 0.5555], ["Ga", 0.9993, 0.8333, 0.5556], ["Ga", 0.9995, 0.3322, 0.5565], ["N", 0.0, 0.5, 0.5421], ["N", 0.1667, 0.8333, 0.5421], ["N", 0.0, 0.0, 0.5421], ["N", 0.1667, 0.3333, 0.5421], ["N", 0.3333, 0.6667, 0.5421], ["N", 0.3333, 0.1667, 0.5421], ["N", 0.5, 0.5, 0.5421], ["N", 0.6667, 0.8333, 0.5421], ["N", 0.5, 0.0, 0.5421], ["N", 0.6667, 0.3333, 0.5421], ["N", 0.8333, 0.6667, 0.5421], ["N", 0.8333, 0.1667, 0.5421], ["Ga", 0.0, 0.5, 0.4994], ["Ga", 0.1667, 0.8333, 0.4994], ["Ga", 0.0, 0.0, 0.4994], ["Ga", 0.1667, 0.3333, 0.4994], ["Ga", 0.3333, 0.6667, 0.4994], ["Ga", 0.3333, 0.1667, 0.4994], ["Ga", 0.5, 0.5, 0.4994], ["Ga", 0.6667, 0.8333, 0.4994], ["Ga", 0.5, 0.0, 0.4994], ["Ga", 0.6667, 0.3333, 0.4994], ["Ga", 0.8333, 0.6667, 0.4994], ["Ga", 0.8333, 0.1667, 0.4994], ["N", 0.1667, 0.6667, 0.4854], ["N", 0.3333, 1.0, 0.4854], ["N", 0.1667, 0.1667, 0.4854], ["N", 0.3333, 0.5, 0.4854], ["N", 0.5, 0.8333, 0.4854], ["N", 0.5, 0.3333, 0.4854], ["N", 0.6667, 0.6667, 0.4854], ["N", 0.8333, 1.0, 0.4854], ["N", 0.6667, 0.1667, 0.4854], ["N", 0.8333, 0.5, 0.4854], ["N", 0.0, 0.8333, 0.4854], ["N", 1.0, 0.3333, 0.4854], ["Ga", 0.1667, 0.6667, 0.4427], ["Ga", 0.3333, 1.0, 0.4427], ["Ga", 0.1667, 0.1667, 0.4427], ["Ga", 0.3333, 0.5, 0.4427], ["Ga", 0.5, 0.8333, 0.4427], ["Ga", 0.5, 0.3333, 0.4427], ["Ga", 0.6667, 0.6667, 0.4427], ["Ga", 0.8333, 1.0, 0.4427], ["Ga", 0.6667, 0.1667, 0.4427], ["Ga", 0.8333, 0.5, 0.4427], ["Ga", 0.0, 0.8333, 0.4427], ["Ga", 1.0, 0.3333, 0.4427], ["N", 0.0, 0.5, 0.4287], ["N", 0.1667, 0.8333, 0.4287], ["N", 0.0, 0.0, 0.4287], ["N", 0.1667, 0.3333, 0.4287], ["N", 0.3333, 0.6667, 0.4287], ["N", 0.3333, 0.1667, 0.4287], ["N", 0.5, 0.5, 0.4287], ["N", 0.6667, 0.8333, 0.4287], ["N", 0.5, 0.0, 0.4287], ["N", 0.6667, 0.3333, 0.4287], ["N", 0.8333, 0.6667, 0.4287], ["N", 0.8333, 0.1667, 0.4287], ["Ga", 0.0, 0.5, 0.3859], ["Ga", 0.1667, 0.8333, 0.3859], ["Ga", 0.0, 0.0, 0.3859], ["Ga", 0.1667, 0.3333, 0.3859], ["Ga", 0.3333, 0.6667, 0.3859], ["Ga", 0.3333, 0.1667, 0.3859], ["Ga", 0.5, 0.5, 0.3859], ["Ga", 0.6667, 0.8333, 0.3859], ["Ga", 0.5, 0.0, 0.3859], ["Ga", 0.6667, 0.3333, 0.3859], ["Ga", 0.8333, 0.6667, 0.3859], ["Ga", 0.8333, 0.1667, 0.3859], ["N", 0.1667, 0.6667, 0.372], ["N", 0.3333, 1.0, 0.372], ["N", 0.1667, 0.1667, 0.372], ["N", 0.3333, 0.5, 0.372], ["N", 0.5, 0.8333, 0.372], ["N", 0.5, 0.3333, 0.372], ["N", 0.6667, 0.6667, 0.372], ["N", 0.8333, 1.0, 0.372], ["N", 0.6667, 0.1667, 0.372], ["N", 0.8333, 0.5, 0.372], ["N", 0.0, 0.8333, 0.372], ["N", 1.0, 0.3333, 0.372], ["H", 0.3333, 1.0, 0.3497], ["H", 0.1667, 0.1667, 0.3497], ["H", 0.3333, 0.5, 0.3497], ["H", 0.5, 0.8333, 0.3497], ["H", 0.6667, 0.6667, 0.3497], ["H", 0.6667, 0.1667, 0.3497], ["H", 0.8333, 0.5, 0.3497], ["H", 0.0, 0.8333, 0.3497], ["H", 1.0, 0.3333, 0.3497], ["Ga", 0.9991, 0.5059, 0.0002], ["Ga", 0.1648, 0.8356, 0.9977], ["Ga", 0.998, 0.9998, 0.0011], ["Ga", 0.161, 0.3334, 0.9982], ["Ga", 0.3296, 0.6668, 0.9999], ["Ga", 0.3307, 0.1698, 0.0012], ["Ga", 0.4973, 0.5029, 0.9984], ["Ga", 0.668, 0.8335, 0.0023], ["Ga", 0.4968, 0.0035, 0.0029], ["Ga", 0.6663, 0.3347, 0.0003], ["Ga", 0.831, 0.6682, 0.0018], ["Ga", 0.8294, 0.1698, 0.9985], ["N", 0.1666, 0.6712, 0.0136], ["N", 0.328, 0.0008, 0.0146], ["N", 0.1635, 0.1694, 0.0137], ["N", 0.3294, 0.5001, 0.0135], ["N", 0.4977, 0.8341, 0.0138], ["N", 0.4989, 0.3367, 0.0137], ["N", 0.6632, 0.6648, 0.0151], ["N", 0.8328, 0.0053, 0.0137], ["N", 0.6654, 0.1681, 0.0145], ["N", 0.8319, 0.5015, 0.0148], ["N", 0.0, 0.8333, 0.0144], ["N", 0.9959, 0.3359, 0.0131], ["Ga", 0.1668, 0.6677, 0.0564], ["Ga", 0.3317, 0.9996, 0.057], ["Ga", 0.1665, 0.1677, 0.0565], ["Ga", 0.333, 0.4997, 0.0561], ["Ga", 0.4992, 0.8327, 0.0569], ["Ga", 0.5003, 0.3343, 0.0564], ["Ga", 0.6659, 0.6655, 0.0572], ["Ga", 0.8337, 0.0015, 0.0567], ["Ga", 0.6675, 0.1674, 0.057], ["Ga", 0.8334, 0.5001, 0.057], ["Ga", 0.0007, 0.8331, 0.0568], ["Ga", 0.9997, 0.3337, 0.056], ["N", 0.0, 0.5, 0.0707], ["N", 0.1667, 0.8333, 0.0707], ["N", 0.0, 0.0, 0.0707], ["N", 0.1667, 0.3333, 0.0707], ["N", 0.3333, 0.6667, 0.0707], ["N", 0.3333, 0.1667, 0.0707], ["N", 0.5, 0.5, 0.0707], ["N", 0.6667, 0.8333, 0.0707], ["N", 0.5, 0.0, 0.0707], ["N", 0.6667, 0.3333, 0.0707], ["N", 0.8333, 0.6667, 0.0707], ["N", 0.8333, 0.1667, 0.0707], ["Ga", 0.0, 0.5, 0.1135], ["Ga", 0.1667, 0.8333, 0.1135], ["Ga", 0.0, 0.0, 0.1135], ["Ga", 0.1667, 0.3333, 0.1135], ["Ga", 0.3333, 0.6667, 0.1135], ["Ga", 0.3333, 0.1667, 0.1135], ["Ga", 0.5, 0.5, 0.1135], ["Ga", 0.6667, 0.8333, 0.1135], ["Ga", 0.5, 0.0, 0.1135], ["Ga", 0.6667, 0.3333, 0.1135], ["Ga", 0.8333, 0.6667, 0.1135], ["Ga", 0.8333, 0.1667, 0.1135], ["N", 0.1667, 0.6667, 0.1274], ["N", 0.3333, 1.0, 0.1274], ["N", 0.1667, 0.1667, 0.1274], ["N", 0.3333, 0.5, 0.1274], ["N", 0.5, 0.8333, 0.1274], ["N", 0.5, 0.3333, 0.1274], ["N", 0.6667, 0.6667, 0.1274], ["N", 0.8333, 1.0, 0.1274], ["N", 0.6667, 0.1667, 0.1274], ["N", 0.8333, 0.5, 0.1274], ["N", 0.0, 0.8333, 0.1274], ["N", 1.0, 0.3333, 0.1274], ["Ga", 0.1667, 0.6667, 0.1702], ["Ga", 0.3333, 1.0, 0.1702], ["Ga", 0.1667, 0.1667, 0.1702], ["Ga", 0.3333, 0.5, 0.1702], ["Ga", 0.5, 0.8333, 0.1702], ["Ga", 0.5, 0.3333, 0.1702], ["Ga", 0.6667, 0.6667, 0.1702], ["Ga", 0.8333, 1.0, 0.1702], ["Ga", 0.6667, 0.1667, 0.1702], ["Ga", 0.8333, 0.5, 0.1702], ["Ga", 0.0, 0.8333, 0.1702], ["Ga", 1.0, 0.3333, 0.1702], ["N", 0.0, 0.5, 0.1842], ["N", 0.1667, 0.8333, 0.1842], ["N", 0.0, 0.0, 0.1842], ["N", 0.1667, 0.3333, 0.1842], ["N", 0.3333, 0.6667, 0.1842], ["N", 0.3333, 0.1667, 0.1842], ["N", 0.5, 0.5, 0.1842], ["N", 0.6667, 0.8333, 0.1842], ["N", 0.5, 0.0, 0.1842], ["N", 0.6667, 0.3333, 0.1842], ["N", 0.8333, 0.6667, 0.1842], ["N", 0.8333, 0.1667, 0.1842], ["Ga", 0.0, 0.5, 0.2269], ["Ga", 0.1667, 0.8333, 0.2269], ["Ga", 0.0, 0.0, 0.2269], ["Ga", 0.1667, 0.3333, 0.2269], ["Ga", 0.3333, 0.6667, 0.2269], ["Ga", 0.3333, 0.1667, 0.2269], ["Ga", 0.5, 0.5, 0.2269], ["Ga", 0.6667, 0.8333, 0.2269], ["Ga", 0.5, 0.0, 0.2269], ["Ga", 0.6667, 0.3333, 0.2269], ["Ga", 0.8333, 0.6667, 0.2269], ["Ga", 0.8333, 0.1667, 0.2269], ["N", 0.1667, 0.6667, 0.2409], ["N", 0.3333, 1.0, 0.2409], ["N", 0.1667, 0.1667, 0.2409], ["N", 0.3333, 0.5, 0.2409], ["N", 0.5, 0.8333, 0.2409], ["N", 0.5, 0.3333, 0.2409], ["N", 0.6667, 0.6667, 0.2409], ["N", 0.8333, 1.0, 0.2409], ["N", 0.6667, 0.1667, 0.2409], ["N", 0.8333, 0.5, 0.2409], ["N", 0.0, 0.8333, 0.2409], ["N", 1.0, 0.3333, 0.2409], ["H", 0.3333, 1.0, 0.2632], ["H", 0.1667, 0.1667, 0.2632], ["H", 0.3333, 0.5, 0.2632], ["H", 0.5, 0.8333, 0.2632], ["H", 0.6667, 0.6667, 0.2632], ["H", 0.6667, 0.1667, 0.2632], ["H", 0.8333, 0.5, 0.2632], ["H", 0.0, 0.8333, 0.2632], ["H", 1.0, 0.3333, 0.2632], ["N", 0.6774, 0.3539, 0.652], ["Ti", 0.6619, 0.6694, 0.6775], ["N", 0.152, 0.384, 0.7564], ["O", 0.437, 0.951, 0.8592], ["O", 0.4253, 0.6714, 0.8613], ["O", 0.7673, 0.3726, 0.8179], ["N", 0.2926, 0.74, 0.8981], ["O", 0.0048, 0.6634, 0.695], ["O", 0.5046, 0.62, 0.6989], ["O", 0.7351, 0.153, 0.7193], ["O", 0.4503, 0.0021, 0.6528], ["O", 0.3186, 0.4607, 0.9013], ["O", 0.5881, 0.9851, 0.9142], ["Ti", 0.6885, 0.1992, 0.9286], ["O", 0.3082, 0.9894, 0.9034], ["Ti", 0.7247, 0.2169, 0.8421], ["O", 0.1466, 0.5921, 0.8505], ["Ti", 0.2653, 0.5627, 0.7469], ["Ti", 0.1334, 0.9572, 0.7409], ["O", 0.194, 0.327, 0.6523], ["O", 0.9926, 0.9713, 0.9618], ["Zn", 0.5117, 0.8456, 0.9473], ["O", 0.1857, 0.1458, 0.8257], ["O", 0.2207, 0.5414, 0.7043], ["Ti", 0.1446, 0.1552, 0.6749], ["Ti", 0.5225, 0.8388, 0.8873], ["Ti", 0.9911, 0.8493, 0.6753], ["O", 0.9501, 0.1756, 0.9061], ["O", 0.8306, 0.6629, 0.652], ["N", 0.6984, 0.5359, 0.9125], ["O", 0.1166, 0.496, 0.9151], ["Ti", 0.1416, 0.029, 0.8659], ["Ti", 0.4579, 0.0195, 0.8175], ["O", 0.7293, 0.6882, 0.8556], ["O", 0.3155, 0.0108, 0.7449], ["Ti", 0.3049, 0.9662, 0.675], ["O", 0.3006, 0.3334, 0.7008], ["N", 0.0843, 0.0836, 0.7573], ["Ti", 0.1292, 0.7481, 0.7861], ["O", 0.5009, 0.4957, 0.6542], ["Ti", 0.1439, 0.6799, 0.9304], ["O", 0.6381, 0.2833, 0.763], ["Ti", 0.5429, 0.5725, 0.7883], ["O", 0.5253, 0.1916, 0.8405], ["Ti", 0.0537, 0.0308, 0.7967], ["O", 0.1528, 0.8449, 0.6513], ["O", 0.08, 0.0187, 0.9056], ["Ti", 0.8875, 0.9922, 0.8917], ["Ti", 0.2519, 0.567, 0.8819], ["O", 0.001, 0.5425, 0.9599], ["Ti", 0.7218, 0.3141, 0.7231], ["O", 0.5494, 0.7244, 0.9125], ["Ti", 0.1813, 0.2616, 0.7376], ["O", 0.0245, 0.7664, 0.7497], ["O", 0.4318, 0.5972, 0.7629], ["Ti", 0.8349, 0.4911, 0.6682], ["O", 0.9127, 0.3114, 0.8481], ["O", 0.7013, 0.9237, 0.8672], ["O", 0.8193, 0.6639, 0.961], ["N", 0.6828, 0.3452, 0.959], ["Ti", 0.3135, 0.4922, 0.9402], ["O", 0.5158, 0.2009, 0.9194], ["O", 0.8329, 0.7711, 0.7018], ["O", 0.8277, 0.1531, 0.6549], ["Ti", 0.8207, 0.5026, 0.9399], ["Ti", 0.7755, 0.4566, 0.7805], ["O", 0.6119, 0.7268, 0.8112], ["Ti", 0.7671, 0.8576, 0.8356], ["O", 0.0325, 0.1906, 0.7028], ["O", 0.6366, 0.0632, 0.8158], ["O", 0.8796, 0.3732, 0.6939], ["O", 0.9785, 0.5965, 0.8018], ["O", 0.3267, 0.6675, 0.9578], ["Ti", 0.9931, 0.3098, 0.9323], ["N", 0.1259, 0.8617, 0.8574], ["O", 0.7263, 0.4951, 0.702], ["Ti", 0.8847, 0.6317, 0.725], ["O", 0.0153, 0.5354, 0.6505], ["Ti", 0.4437, 0.1956, 0.7522], ["N", 0.0059, 0.0012, 0.6537], ["O", 0.8247, 0.1898, 0.9572], ["N", 0.9501, 0.9731, 0.8564], ["O", 0.4047, 0.1311, 0.7956], ["Ti", 0.243, 0.797, 0.8565], ["Ti", 0.825, 0.6574, 0.8862], ["Zn", 0.5152, 0.3563, 0.942], ["O", 0.3208, 0.1578, 0.6559], ["O", 0.1143, 0.9103, 0.7921], ["N", 0.4851, 0.5056, 0.956], ["O", 0.6667, 0.7947, 0.6536], ["Ti", 0.3842, 0.2446, 0.8264], ["O", 0.338, 0.1652, 0.9604], ["Ti", 0.4635, 0.1225, 0.8814], ["O", 0.3425, 0.1899, 0.868], ["Ti", 0.0089, 0.8743, 0.9335], ["O", 0.2865, 0.8147, 0.6949], ["N", 0.4619, 0.4304, 0.8188], ["Zn", 0.5212, 0.5782, 0.8476], ["Ti", 0.3471, 0.0232, 0.9422], ["O", 0.8662, 0.9469, 0.8027], ["O", 0.6662, 0.1906, 0.881], ["O", 0.4898, 0.0063, 0.962], ["Ti", 0.9527, 0.4911, 0.8383], ["O", 0.3633, 0.2965, 0.7546], ["N", 0.8324, 0.8138, 0.9117], ["Ti", 0.3458, 0.4891, 0.6788], ["O", 0.2922, 0.8361, 0.8135], ["O", 0.5233, 0.2312, 0.7129], ["Ti", 0.1733, 0.6429, 0.6795], ["O", 0.9942, 0.6888, 0.914], ["Zn", 0.5072, 0.2998, 0.6735], ["Ti", 0.8724, 0.2037, 0.6919], ["O", 0.2115, 0.6809, 0.7629], ["N", 0.1794, 0.8492, 0.955], ["O", 0.659, 0.8136, 0.9625], ["N", 0.15, 0.3435, 0.9569], ["N", 0.1425, 0.9903, 0.6988], ["O", 0.8807, 0.5471, 0.8646], ["N", 0.8684, 0.4784, 0.7461], ["Ti", 0.6675, 0.6822, 0.9359], ["O", 0.8441, 0.3593, 0.9176], ["O", 0.6998, 0.5669, 0.7737], ["O", 0.2988, 0.6247, 0.6532]]}, "structure_after_r2scan": {"lattice_angstrom": [[9.567, 5.524, 0.0], [-9.567, 5.524, 0.0], [0.0, 0.0, 45.782]], "sites_fractional": [["Ga", 0.006, 0.5026, 0.6108], ["Ga", 0.166, 0.8336, 0.6105], ["Ga", 0.9992, 0.9989, 0.6127], ["Ga", 0.1703, 0.3323, 0.6126], ["Ga", 0.3333, 0.663, 0.6133], ["Ga", 0.3327, 0.1646, 0.6138], ["Ga", 0.5019, 0.4973, 0.6126], ["Ga", 0.6689, 0.8305, 0.6138], ["Ga", 0.4983, 0.0006, 0.6137], ["Ga", 0.669, 0.3316, 0.6122], ["Ga", 0.8331, 0.6638, 0.6112], ["Ga", 0.8334, 0.1645, 0.6149], ["N", 0.1725, 0.67, 0.598], ["N", 0.3331, 0.0006, 0.5982], ["N", 0.1676, 0.1646, 0.5986], ["N", 0.3362, 0.4995, 0.5986], ["N", 0.5012, 0.8326, 0.6009], ["N", 0.4988, 0.3298, 0.599], ["N", 0.6664, 0.6641, 0.5984], ["N", 0.8322, 0.9984, 0.5994], ["N", 0.6674, 0.1629, 0.5993], ["N", 0.837, 0.4996, 0.5976], ["N", 0.9985, 0.832, 0.5981], ["N", 0.0016, 0.3313, 0.5997], ["Ga", 0.1679, 0.6673, 0.5557], ["Ga", 0.3338, 0.001, 0.556], ["Ga", 0.1672, 0.1664, 0.5563], ["Ga", 0.3338, 0.5, 0.5562], ["Ga", 0.5003, 0.8335, 0.5571], ["Ga", 0.4994, 0.3326, 0.5564], ["Ga", 0.6664, 0.6664, 0.556], ["Ga", 0.833, 1.0, 0.5567], ["Ga", 0.667, 0.1659, 0.5567], ["Ga", 0.8336, 0.5, 0.5556], ["Ga", 0.9996, 0.8334, 0.5558], ["Ga", 0.9999, 0.3323, 0.5566], ["N", 0.0, 0.5, 0.5421], ["N", 0.1667, 0.8333, 0.5421], ["N", 0.0, 0.0, 0.5421], ["N", 0.1667, 0.3333, 0.5421], ["N", 0.3333, 0.6667, 0.5421], ["N", 0.3333, 0.1667, 0.5421], ["N", 0.5, 0.5, 0.5421], ["N", 0.6667, 0.8333, 0.5421], ["N", 0.5, 0.0, 0.5421], ["N", 0.6667, 0.3333, 0.5421], ["N", 0.8333, 0.6667, 0.5421], ["N", 0.8333, 0.1667, 0.5421], ["Ga", 0.0, 0.5, 0.4994], ["Ga", 0.1667, 0.8333, 0.4994], ["Ga", 0.0, 0.0, 0.4994], ["Ga", 0.1667, 0.3333, 0.4994], ["Ga", 0.3333, 0.6667, 0.4994], ["Ga", 0.3333, 0.1667, 0.4994], ["Ga", 0.5, 0.5, 0.4994], ["Ga", 0.6667, 0.8333, 0.4994], ["Ga", 0.5, 0.0, 0.4994], ["Ga", 0.6667, 0.3333, 0.4994], ["Ga", 0.8333, 0.6667, 0.4994], ["Ga", 0.8333, 0.1667, 0.4994], ["N", 0.1667, 0.6667, 0.4854], ["N", 0.3333, 1.0, 0.4854], ["N", 0.1667, 0.1667, 0.4854], ["N", 0.3333, 0.5, 0.4854], ["N", 0.5, 0.8333, 0.4854], ["N", 0.5, 0.3333, 0.4854], ["N", 0.6667, 0.6667, 0.4854], ["N", 0.8333, 1.0, 0.4854], ["N", 0.6667, 0.1667, 0.4854], ["N", 0.8333, 0.5, 0.4854], ["N", 0.0, 0.8333, 0.4854], ["N", 1.0, 0.3333, 0.4854], ["Ga", 0.1667, 0.6667, 0.4427], ["Ga", 0.3333, 1.0, 0.4427], ["Ga", 0.1667, 0.1667, 0.4427], ["Ga", 0.3333, 0.5, 0.4427], ["Ga", 0.5, 0.8333, 0.4427], ["Ga", 0.5, 0.3333, 0.4427], ["Ga", 0.6667, 0.6667, 0.4427], ["Ga", 0.8333, 1.0, 0.4427], ["Ga", 0.6667, 0.1667, 0.4427], ["Ga", 0.8333, 0.5, 0.4427], ["Ga", 0.0, 0.8333, 0.4427], ["Ga", 1.0, 0.3333, 0.4427], ["N", 0.0, 0.5, 0.4287], ["N", 0.1667, 0.8333, 0.4287], ["N", 0.0, 0.0, 0.4287], ["N", 0.1667, 0.3333, 0.4287], ["N", 0.3333, 0.6667, 0.4287], ["N", 0.3333, 0.1667, 0.4287], ["N", 0.5, 0.5, 0.4287], ["N", 0.6667, 0.8333, 0.4287], ["N", 0.5, 0.0, 0.4287], ["N", 0.6667, 0.3333, 0.4287], ["N", 0.8333, 0.6667, 0.4287], ["N", 0.8333, 0.1667, 0.4287], ["Ga", 0.0, 0.5, 0.3859], ["Ga", 0.1667, 0.8333, 0.3859], ["Ga", 0.0, 0.0, 0.3859], ["Ga", 0.1667, 0.3333, 0.3859], ["Ga", 0.3333, 0.6667, 0.3859], ["Ga", 0.3333, 0.1667, 0.3859], ["Ga", 0.5, 0.5, 0.3859], ["Ga", 0.6667, 0.8333, 0.3859], ["Ga", 0.5, 0.0, 0.3859], ["Ga", 0.6667, 0.3333, 0.3859], ["Ga", 0.8333, 0.6667, 0.3859], ["Ga", 0.8333, 0.1667, 0.3859], ["N", 0.1667, 0.6667, 0.372], ["N", 0.3333, 1.0, 0.372], ["N", 0.1667, 0.1667, 0.372], ["N", 0.3333, 0.5, 0.372], ["N", 0.5, 0.8333, 0.372], ["N", 0.5, 0.3333, 0.372], ["N", 0.6667, 0.6667, 0.372], ["N", 0.8333, 1.0, 0.372], ["N", 0.6667, 0.1667, 0.372], ["N", 0.8333, 0.5, 0.372], ["N", 0.0, 0.8333, 0.372], ["N", 1.0, 0.3333, 0.372], ["H", 0.3333, 1.0, 0.3497], ["H", 0.1667, 0.1667, 0.3497], ["H", 0.3333, 0.5, 0.3497], ["H", 0.5, 0.8333, 0.3497], ["H", 0.6667, 0.6667, 0.3497], ["H", 0.6667, 0.1667, 0.3497], ["H", 0.8333, 0.5, 0.3497], ["H", 0.0, 0.8333, 0.3497], ["H", 1.0, 0.3333, 0.3497], ["Ga", 0.0004, 0.505, 0.0002], ["Ga", 0.1665, 0.8354, 0.9977], ["Ga", 0.9995, 0.9998, 0.0014], ["Ga", 0.1624, 0.3334, 0.9985], ["Ga", 0.3308, 0.6661, 0.9997], ["Ga", 0.3317, 0.1691, 0.0008], ["Ga", 0.4984, 0.501, 0.9984], ["Ga", 0.6689, 0.8328, 0.0021], ["Ga", 0.4978, 0.003, 0.0025], ["Ga", 0.6669, 0.3341, 0.0005], ["Ga", 0.8334, 0.6687, 0.0014], ["Ga", 0.8307, 0.1694, 0.9986], ["N", 0.1679, 0.6707, 0.0136], ["N", 0.3295, 0.0007, 0.0145], ["N", 0.1651, 0.1692, 0.0138], ["N", 0.3312, 0.5002, 0.0135], ["N", 0.4988, 0.8337, 0.0137], ["N", 0.4995, 0.3353, 0.0138], ["N", 0.6652, 0.6645, 0.0148], ["N", 0.8337, 0.0045, 0.0137], ["N", 0.6664, 0.1674, 0.0145], ["N", 0.8337, 0.502, 0.0147], ["N", 0.0018, 0.8334, 0.0146], ["N", 0.9968, 0.3353, 0.0133], ["Ga", 0.167, 0.6677, 0.0563], ["Ga", 0.3318, 0.9996, 0.0568], ["Ga", 0.1667, 0.1677, 0.0565], ["Ga", 0.3331, 0.4998, 0.0561], ["Ga", 0.4993, 0.8328, 0.0567], ["Ga", 0.5001, 0.3341, 0.0564], ["Ga", 0.6661, 0.6653, 0.057], ["Ga", 0.8336, 0.0014, 0.0566], ["Ga", 0.6674, 0.1672, 0.0569], ["Ga", 0.8336, 0.5004, 0.0569], ["Ga", 0.0008, 0.833, 0.0568], ["Ga", 0.9997, 0.3336, 0.0561], ["N", 0.0, 0.5, 0.0707], ["N", 0.1667, 0.8333, 0.0707], ["N", 0.0, 0.0, 0.0707], ["N", 0.1667, 0.3333, 0.0707], ["N", 0.3333, 0.6667, 0.0707], ["N", 0.3333, 0.1667, 0.0707], ["N", 0.5, 0.5, 0.0707], ["N", 0.6667, 0.8333, 0.0707], ["N", 0.5, 0.0, 0.0707], ["N", 0.6667, 0.3333, 0.0707], ["N", 0.8333, 0.6667, 0.0707], ["N", 0.8333, 0.1667, 0.0707], ["Ga", 0.0, 0.5, 0.1135], ["Ga", 0.1667, 0.8333, 0.1135], ["Ga", 0.0, 0.0, 0.1135], ["Ga", 0.1667, 0.3333, 0.1135], ["Ga", 0.3333, 0.6667, 0.1135], ["Ga", 0.3333, 0.1667, 0.1135], ["Ga", 0.5, 0.5, 0.1135], ["Ga", 0.6667, 0.8333, 0.1135], ["Ga", 0.5, 0.0, 0.1135], ["Ga", 0.6667, 0.3333, 0.1135], ["Ga", 0.8333, 0.6667, 0.1135], ["Ga", 0.8333, 0.1667, 0.1135], ["N", 0.1667, 0.6667, 0.1274], ["N", 0.3333, 1.0, 0.1274], ["N", 0.1667, 0.1667, 0.1274], ["N", 0.3333, 0.5, 0.1274], ["N", 0.5, 0.8333, 0.1274], ["N", 0.5, 0.3333, 0.1274], ["N", 0.6667, 0.6667, 0.1274], ["N", 0.8333, 1.0, 0.1274], ["N", 0.6667, 0.1667, 0.1274], ["N", 0.8333, 0.5, 0.1274], ["N", 0.0, 0.8333, 0.1274], ["N", 1.0, 0.3333, 0.1274], ["Ga", 0.1667, 0.6667, 0.1702], ["Ga", 0.3333, 1.0, 0.1702], ["Ga", 0.1667, 0.1667, 0.1702], ["Ga", 0.3333, 0.5, 0.1702], ["Ga", 0.5, 0.8333, 0.1702], ["Ga", 0.5, 0.3333, 0.1702], ["Ga", 0.6667, 0.6667, 0.1702], ["Ga", 0.8333, 1.0, 0.1702], ["Ga", 0.6667, 0.1667, 0.1702], ["Ga", 0.8333, 0.5, 0.1702], ["Ga", 0.0, 0.8333, 0.1702], ["Ga", 1.0, 0.3333, 0.1702], ["N", 0.0, 0.5, 0.1842], ["N", 0.1667, 0.8333, 0.1842], ["N", 0.0, 0.0, 0.1842], ["N", 0.1667, 0.3333, 0.1842], ["N", 0.3333, 0.6667, 0.1842], ["N", 0.3333, 0.1667, 0.1842], ["N", 0.5, 0.5, 0.1842], ["N", 0.6667, 0.8333, 0.1842], ["N", 0.5, 0.0, 0.1842], ["N", 0.6667, 0.3333, 0.1842], ["N", 0.8333, 0.6667, 0.1842], ["N", 0.8333, 0.1667, 0.1842], ["Ga", 0.0, 0.5, 0.2269], ["Ga", 0.1667, 0.8333, 0.2269], ["Ga", 0.0, 0.0, 0.2269], ["Ga", 0.1667, 0.3333, 0.2269], ["Ga", 0.3333, 0.6667, 0.2269], ["Ga", 0.3333, 0.1667, 0.2269], ["Ga", 0.5, 0.5, 0.2269], ["Ga", 0.6667, 0.8333, 0.2269], ["Ga", 0.5, 0.0, 0.2269], ["Ga", 0.6667, 0.3333, 0.2269], ["Ga", 0.8333, 0.6667, 0.2269], ["Ga", 0.8333, 0.1667, 0.2269], ["N", 0.1667, 0.6667, 0.2409], ["N", 0.3333, 1.0, 0.2409], ["N", 0.1667, 0.1667, 0.2409], ["N", 0.3333, 0.5, 0.2409], ["N", 0.5, 0.8333, 0.2409], ["N", 0.5, 0.3333, 0.2409], ["N", 0.6667, 0.6667, 0.2409], ["N", 0.8333, 1.0, 0.2409], ["N", 0.6667, 0.1667, 0.2409], ["N", 0.8333, 0.5, 0.2409], ["N", 0.0, 0.8333, 0.2409], ["N", 1.0, 0.3333, 0.2409], ["H", 0.3333, 1.0, 0.2632], ["H", 0.1667, 0.1667, 0.2632], ["H", 0.3333, 0.5, 0.2632], ["H", 0.5, 0.8333, 0.2632], ["H", 0.6667, 0.6667, 0.2632], ["H", 0.6667, 0.1667, 0.2632], ["H", 0.8333, 0.5, 0.2632], ["H", 0.0, 0.8333, 0.2632], ["H", 1.0, 0.3333, 0.2632], ["N", 0.6839, 0.3542, 0.6522], ["Ti", 0.6708, 0.6728, 0.677], ["N", 0.1665, 0.3869, 0.7564], ["O", 0.4455, 0.9479, 0.8593], ["O", 0.4306, 0.6722, 0.8613], ["O", 0.775, 0.3719, 0.8181], ["N", 0.2942, 0.7373, 0.8986], ["O", 0.0126, 0.6634, 0.6951], ["O", 0.5132, 0.6208, 0.6988], ["O", 0.7455, 0.1537, 0.7194], ["O", 0.4563, 0.0019, 0.6527], ["O", 0.3242, 0.4621, 0.902], ["O", 0.594, 0.9836, 0.9143], ["Ti", 0.6886, 0.1898, 0.9285], ["O", 0.3116, 0.9905, 0.9026], ["Ti", 0.7331, 0.2164, 0.8421], ["O", 0.1541, 0.5897, 0.8503], ["Ti", 0.2798, 0.5655, 0.7467], ["Ti", 0.1446, 0.9567, 0.7412], ["O", 0.1999, 0.3263, 0.6522], ["O", 0.9933, 0.9695, 0.9622], ["Zn", 0.5109, 0.8428, 0.9468], ["O", 0.1965, 0.1495, 0.8247], ["O", 0.2305, 0.5423, 0.7044], ["Ti", 0.1509, 0.1568, 0.6745], ["Ti", 0.5324, 0.8383, 0.8861], ["Ti", 0.9995, 0.8499, 0.6758], ["O", 0.955, 0.1727, 0.9073], ["O", 0.8356, 0.6621, 0.6521], ["N", 0.696, 0.5278, 0.9128], ["O", 0.1156, 0.4923, 0.9143], ["Ti", 0.1525, 0.0254, 0.8677], ["Ti", 0.4671, 0.0184, 0.8171], ["O", 0.7358, 0.6841, 0.8556], ["O", 0.327, 0.0112, 0.7438], ["Ti", 0.311, 0.9649, 0.6753], ["O", 0.3098, 0.3337, 0.7004], ["N", 0.0951, 0.0839, 0.7572], ["Ti", 0.1386, 0.747, 0.7857], ["O", 0.5082, 0.5007, 0.6538], ["Ti", 0.1467, 0.6763, 0.93], ["O", 0.6481, 0.2856, 0.763], ["Ti", 0.5586, 0.5767, 0.7876], ["O", 0.5313, 0.1885, 0.8405], ["Ti", 0.0652, 0.0308, 0.7967], ["O", 0.1592, 0.8445, 0.6515], ["O", 0.0789, 0.0045, 0.9067], ["Ti", 0.9, 0.991, 0.8932], ["Ti", 0.254, 0.5652, 0.8825], ["O", 0.003, 0.5347, 0.9598], ["Ti", 0.7324, 0.3144, 0.7234], ["O", 0.5537, 0.7234, 0.9122], ["Ti", 0.1933, 0.2625, 0.7375], ["O", 0.0369, 0.7646, 0.7496], ["O", 0.4476, 0.5998, 0.7621], ["Ti", 0.8419, 0.4899, 0.6684], ["O", 0.9208, 0.3102, 0.8482], ["O", 0.7087, 0.9195, 0.8674], ["O", 0.8323, 0.6702, 0.9605], ["N", 0.6858, 0.3444, 0.9596], ["Ti", 0.3188, 0.4899, 0.9407], ["O", 0.521, 0.1985, 0.9194], ["O", 0.8394, 0.7679, 0.702], ["O", 0.8371, 0.1553, 0.6549], ["Ti", 0.8249, 0.4954, 0.9401], ["Ti", 0.786, 0.4572, 0.7804], ["O", 0.6222, 0.7271, 0.8115], ["Ti", 0.7804, 0.8561, 0.8361], ["O", 0.0419, 0.1908, 0.7031], ["O", 0.6462, 0.0618, 0.8161], ["O", 0.891, 0.3742, 0.694], ["O", 0.9886, 0.597, 0.8022], ["O", 0.3287, 0.6649, 0.9578], ["Ti", 0.9956, 0.3096, 0.9328], ["N", 0.1362, 0.8613, 0.8564], ["O", 0.7373, 0.4906, 0.7027], ["Ti", 0.8922, 0.6319, 0.7254], ["O", 0.0204, 0.536, 0.6504], ["Ti", 0.4543, 0.196, 0.7519], ["N", 0.013, 0.0005, 0.6539], ["O", 0.825, 0.1862, 0.9575], ["N", 0.9623, 0.9784, 0.8573], ["O", 0.4158, 0.1316, 0.7951], ["Ti", 0.2518, 0.7949, 0.8557], ["Ti", 0.8251, 0.6494, 0.8867], ["Zn", 0.5311, 0.3669, 0.9388], ["O", 0.3272, 0.1578, 0.6559], ["O", 0.1288, 0.9124, 0.7911], ["N", 0.4881, 0.5033, 0.9564], ["O", 0.6767, 0.8, 0.6536], ["Ti", 0.3927, 0.244, 0.8257], ["O", 0.3364, 0.1618, 0.9602], ["Ti", 0.4697, 0.1193, 0.881], ["O", 0.3485, 0.1878, 0.8676], ["Ti", 0.0023, 0.859, 0.9363], ["O", 0.2937, 0.8138, 0.695], ["N", 0.4759, 0.4322, 0.8177], ["Zn", 0.5269, 0.5813, 0.8463], ["Ti", 0.347, 0.0237, 0.9418], ["O", 0.8778, 0.939, 0.8029], ["O", 0.6717, 0.1869, 0.8808], ["O", 0.4886, 0.0045, 0.9617], ["Ti", 0.9595, 0.4895, 0.8383], ["O", 0.3754, 0.2984, 0.7536], ["N", 0.8314, 0.8065, 0.9118], ["Ti", 0.3555, 0.4912, 0.6789], ["O", 0.303, 0.8346, 0.8134], ["O", 0.5342, 0.2312, 0.7128], ["Ti", 0.1795, 0.642, 0.68], ["O", 0.9942, 0.6811, 0.9141], ["Zn", 0.5134, 0.2956, 0.6738], ["Ti", 0.8822, 0.2048, 0.692], ["O", 0.2244, 0.6817, 0.7628], ["N", 0.1782, 0.8454, 0.9548], ["O", 0.6599, 0.812, 0.9624], ["N", 0.1518, 0.3447, 0.9573], ["N", 0.1492, 0.9889, 0.6988], ["O", 0.8862, 0.545, 0.8647], ["N", 0.8816, 0.4791, 0.7462], ["Ti", 0.669, 0.6832, 0.9356], ["O", 0.8437, 0.3551, 0.9179], ["O", 0.7153, 0.5717, 0.7725], ["O", 0.3048, 0.6246, 0.6533]]}, "definitions": "The barrier for holes is the channel's valence edge less the insulator's, and that for electrons is the insulator's conduction edge less the channel's. By our own rule, the glass's valence edge passes over one filled level for every 20 anions, which in oxides usually puts it 0.2 to 0.7 eV under the highest, and with nitrogen can put it further. Its conduction edge passes over up to as many empty levels that are spread over fewer than ten atoms.", "run_times": ["r²SCAN and HSE06 on the channel's crystal (4 atoms): 11 s on 16 vCPUs (Intel Xeon).", "melt, quench and vibrations of the glass with PET-MAD, 6 runs (109 atoms): 2,944 to 3,206 s each on 4 vCPUs (AMD EPYC).", "r²SCAN relaxation of the glass in the DFT code, 6 runs (109 atoms): 180 to 364 s each on 16 vCPUs (AMD EPYC).", "levels of the glass in the DFT code, once with HSE06 and twice with dielectric-dependent PBE0, 6 runs (109 atoms): 330 to 1,039 s each on 16 vCPUs (AMD EPYC, Intel Xeon).", "melt and quench of the insulator on the channel with PET-MAD, 10 runs (291 atoms): 1,472 to 1,752 s each on 16 vCPUs (AMD EPYC).", "r²SCAN relaxation of the stack in the DFT code, 10 runs (381 atoms): 394 to 645 s each on 16 vCPUs (AMD EPYC, Intel Xeon)."]}